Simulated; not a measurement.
{"formula": "Sr3MoO6", "space_group": "C2/m", "property": "Seebeck coefficient against doping and temperature", "of": {"carriers": "holes"}, "method": {"name": "Boltzmann equation at a constant relaxation time, on r²SCAN's bands with spin–orbit coupling", "program": "The DFT code and BoltzTraP2 26.3.1", "known_error": "In our only tests with gaps over 1 eV in r²SCAN, on three oxides and TiCoSb, whose gaps reach 2.2 eV, it fell short of all 14 measured coefficients, typically by a third."}, "notes": ["BoltzTraP2 interpolated the bands from 171 k-points that symmetry leaves distinct, and misses further points near the edges by about 1 meV.", "Each mass is that of one parabolic band with as many holes and the same conductivity or Seebeck coefficient.", "The values without an axis are for grains of all orientations side by side. In so low a symmetry the axes are the conductivity's principal ones, which are found anew at each doping and temperature.", "While one sign of carrier conducts, the coefficient depends on how the relaxation time changes with energy, and not on its length. The second set of values has scattering in proportion to the density of states, which in doped crystals missed measurements by more, nearly always falling short, and sometimes had the wrong sign.", "Doping only moves the Fermi level in the static crystal's bands, which is crude at 10²¹ per cm³. Phonon drag and polarons are left out, and whether the crystal can be so doped or so heated isn't calculated.", "The remaining notes are on the crystal's structure and ground state.", "The gap in r²SCAN is typically 20 to 30% too narrow, by our tests."], "caution": "Some of these results are doubtful; see the notes after them.", "values": {"net_doping_per_cm3": [1e+18, 1e+19, 1e+20, 1e+21], "seebeck_coefficient_microvolt_per_K": {"300 K": [643, 446, 257, 130], "600 K": [790, 592, 397, 218], "900 K": [855, 657, 459, 267]}, "seebeck_coefficient_with_scattering_by_density_of_states_microvolt_per_K": {"300 K": [563, 366, 176, 13], "600 K": [679, 481, 284, 103], "900 K": [755, 557, 359, 170]}, "seebeck_coefficient_by_axis_microvolt_per_K": {"best conducting": {"300 K": [649, 452, 265, 138], "600 K": [793, 595, 399, 217], "900 K": [851, 653, 455, 262]}, "second": {"300 K": [635, 438, 246, 111], "600 K": [777, 579, 384, 208], "900 K": [849, 651, 453, 262]}, "third": {"300 K": [644, 446, 259, 140], "600 K": [801, 603, 408, 229], "900 K": [868, 669, 472, 279]}}, "conductivity_over_relaxation_time_1e18_per_ohm_m_s": {"300 K": [0.0097, 0.097, 0.95, 7.5], "600 K": [0.006, 0.06, 0.59, 5.2], "900 K": [0.0043, 0.043, 0.42, 4.0]}, "conductivity_over_relaxation_time_by_axis_1e18_per_ohm_m_s": {"best conducting": {"300 K": [0.012, 0.12, 1.2, 10], "600 K": [0.0078, 0.078, 0.77, 6.9], "900 K": [0.0055, 0.055, 0.54, 5.1]}, "second": {"300 K": [0.0099, 0.099, 0.96, 6.8], "600 K": [0.0055, 0.055, 0.54, 4.6], "900 K": [0.0037, 0.037, 0.37, 3.4]}, "third": {"300 K": [0.0074, 0.073, 0.71, 5.8], "600 K": [0.0048, 0.048, 0.47, 4.3], "900 K": [0.0036, 0.036, 0.36, 3.4]}}, "fermi_level_below_the_valence_band_top_eV": {"300 K": [-0.12, -0.06, 0.0, 0.09], "600 K": [-0.34, -0.22, -0.1, 0.03], "900 K": [-0.58, -0.4, -0.22, -0.04]}, "conductivity_mass_in_electron_masses": {"300 K": [2.9, 2.9, 3.0, 3.7], "600 K": [4.7, 4.7, 4.8, 5.4], "900 K": [6.6, 6.6, 6.7, 7.1]}, "seebeck_mass_in_electron_masses": {"300 K": [3.2, 3.2, 3.3, 5.0], "600 K": [5.0, 5.0, 5.1, 5.6], "900 K": [5.5, 5.5, 5.5, 5.6]}, "highest_power_factor_over_relaxation_time_1e10_W_per_m_K2_s": {"300 K": 13, "600 K": 25, "900 K": 28}, "doping_at_that_power_factor_per_cm3": {"300 K": 1e+21, "600 K": 1e+21, "900 K": 1e+21}, "seebeck_coefficient_at_that_power_factor_microvolt_per_K": {"300 K": 130, "600 K": 218, "900 K": 267}, "gap_of_these_bands_eV": 2.58}, "structure": {"cell": {"a": 10.072, "b": 5.887, "c": 5.981, "beta": 123.44}, "sites": [["Sr", "2a", 0, 0, 0], ["Sr", "4i", 0.2442, 0, 0.7227], ["Mo", "2d", 0, 0.5, 0.5], ["O", "4i", 0.2882, 0, 0.1796], ["O", "8j", 0.064, 0.271, 0.3481]], "relaxed_in": "r²SCAN", "starting_structure": "a calculated one from the Alexandria database"}, "ground_state": {"method": "r²SCAN", "program": "dft", "energy_above_hull_meV_per_atom": 32, "magnetic_order": "none"}, "notes_on_the_results": {"notes": ["The bands have a gap of 2.58 eV, against a gap of 2.58 eV without spin–orbit coupling.", "Within 0.3 eV of their top, the valence bands have maxima at the zone-boundary point k = (0, 0, 0.5) (one valley), at the zone-boundary point k = (0.5, 0.5, 0) (2 valleys, 0.11 eV lower), at the zone-boundary point k = (1, 0, −0.5) (one valley, 0.19 eV lower), at a point near k = (0.36, 0, −0.54) (2 valleys, 0.20 eV lower) and further off at other points. Here k is in the reciprocal axes of the conventional cell. Valleys with a barrier of under 15 meV between them count as one.", "The highest power factor is sought among the dopings of 10¹⁷ to 10²¹ per cm³ that give the coefficient the carriers' own sign, and leave the Fermi level within 0.5 eV of the gap. At 300, 600 and 900 K it is still rising at one of those limits.", "The remaining notes are on the crystal's structure and ground state.", "The crystal lies 32 meV per atom above another structure of this formula, one built by analogy with a form of Sr₃WO₆, in space group P1."]}, "run_times": {"this_property": ["r²SCAN+SOC single point with band energies, 2 runs (10 atoms, 4×4×4 k-mesh): 16 s (bands at 88 k-points) and 21 s (bands at 123 k-points) on 16 vCPUs (AMD EPYC).", "BoltzTraP2, band interpolation and Boltzmann transport (10 atoms, 12 bands, 171 irreducible k-points): 6 s on 4 vCPUs (AMD EPYC).", "BoltzTraP2, band interpolation and search for valleys (10 atoms, 12 bands, 171 irreducible k-points): 2 s on 4 vCPUs (AMD EPYC).", "Together these used 10 vCPU-minutes."]}}